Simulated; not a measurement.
{"formula": "SrLaAu4", "space_group": "Immm", "property": "orbital make-up of the electronic states", "method": {"name": "r²SCAN, with Löwdin's projections of the states", "program": "our DFT code", "known_error": "In our tests on 61 crystals, our DFT code and VASP agreed within 0.05 eV on a centre and 1 point on a share nine times in ten, but another choice of orbitals often changes a share by 10 to 60% of itself, and typically moves a centre by 0.1 eV, or by 0.3 for an early metal's d and 0.7 for a metal's p."}, "notes": ["Our DFT code projects the states on free atoms' orbitals, made orthogonal by Löwdin's method, and our own script averages over energy, so counts and shares are approximate.", "A shell's centre is the mean energy of the middle 80% of its filled states, over all its element's atoms, and its marks are the means around their 10% and 90% points. Its count includes its share of the bonds, so a formally empty shell has one too.", "Energies are from the Fermi level, and states are counted down to −12 eV, or −17 for La 5d. A shell may have gaps between its marks, so its centre is a mean and needn't be a level. Weight in a distant band can pull a mark far out, and the centre too.", "Densities of states are of both spins, and are converged to about 5%, except beside narrow peaks and in dips. Those at the Fermi level are averaged over about 0.1 eV, so beside a steep edge they take in its tail.", "The rest of the states lies in shells that aren't named, such as most elements' outer s, or in no orbital, as between the atoms. Most metals' empty p shells aren't projected on, so their neighbours' counts and shares take in part of that weight.", "The empty d shell of Sr is projected on for the shares, and not for the counts.", "The d shells of Sr and La are wide enough to take in part of the neighbours' states, so their weight in the filled states and at the Fermi level can be too high.", "The f shell of La is empty in the free atom, so its count is mixed in from other states, and its weight in the filled states and at the Fermi level depends much on the projection.", "These states are calculated without spin–orbit coupling, which would split Au 5d."], "structure": {"cell": {"a": 4.693, "b": 7.656, "c": 8.314}, "sites": [["Sr", "2a", 0, 0, 0], ["La", "2d", 0.5, 0, 0.5], ["Au", "8l", 0, 0.2329, 0.3343]], "relaxed_in": "r²SCAN", "starting_structure": "a calculated one from the Alexandria database"}, "values": {"filled_shells": {"La 5d": {"electrons_per_atom": 2.2, "centre_eV": -2.87, "lower_mark_eV": -6.1, "upper_mark_eV": -0.2}, "La 4f": {"electrons_per_atom": 0.2, "centre_eV": -2.45, "lower_mark_eV": -5.6, "upper_mark_eV": -0.1}, "Au 5d": {"electrons_per_atom": 9.7, "centre_eV": -4.62, "lower_mark_eV": -5.9, "upper_mark_eV": -3.3}}, "states_at_the_fermi_level_per_eV_per_atom": 0.64, "mean_states_per_eV_per_atom_in_ranges_from_the_fermi_level": {"−1.5 to 0 eV": 0.3, "−0.3 to 0 eV": 0.49, "0 to 0.3 eV": 0.65, "0 to 1.5 eV": 0.67}, "shares_at_the_fermi_level_percent": {"La 5d": 36, "Sr 4d": 14, "Au 5d": 6, "La 4f": 4, "the rest": 39}, "states_at_the_fermi_level_per_eV_per_atom_of_its_element": {"Sr 4d": 0.56, "La 5d": 1.4, "La 4f": 0.16, "Au 5d": 0.055}}, "ground_state": {"method": "r²SCAN", "program": "our DFT code", "energy_above_hull_meV_per_atom": 7, "magnetic_order": "none"}, "notes_on_the_results": {"notes": ["Within 1.5 eV of the Fermi level the density of states, per eV and atom and averaged over about 0.1 eV, is highest (0.78) at +1.00 eV. Within 1.5 eV of the Fermi level it is lowest (0.23) at −0.60 eV."]}, "run_times": {"this_property": ["Our DFT code, r²SCAN single point with density of states, 2 runs (6 atoms, 9×9×9 k-mesh, 16×16×16 k-mesh for the density of states): 29 to 33 s each on 16 vCPUs (AMD EPYC).", "Of these, the runs added for the analysis of the shells (methods run: r²SCAN) used 7.7 vCPU-minutes.", "Of these, the runs added for the analysis of the Fermi level (methods run: r²SCAN) used 8.8 vCPU-minutes.", "A calculation may also rest on runs that weren't added for it."]}}